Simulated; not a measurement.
{"formula": "BaBi2O5", "space_group": "Cmcm", "property": "surface energy and work function", "of": {"face": "(0 1 0)", "termination": "3 O, with 2 Bi at 0.46 Å beneath it as cut"}, "method": {"name": "r²SCAN on a slab", "program": "dft", "known_error": "In our r²SCAN tests, work functions were 0.2 eV too low on average and up to 0.7 (37 faces of 16 crystals), and five elements' mean surface energies within 21% of measurement; compounds' are untested."}, "notes": ["The surface stress is rough: in our test on one face of a metal, it went from 0.8 to 1.9 N/m with the mesh and the thickness.", "The cut breaks 8.3 Bi–O (2.30 Å) and 4.2 Ba–O (2.72 Å) bonds per nm², for the two new faces together.", "The slab is bare and stoichiometric. A learned potential (PET-OMat) chose its cut and starting positions, from which r²SCAN relaxed it, with its middle held. A reconstruction may have been missed, and no other thickness was tried.", "The values leave out spin–orbit coupling."], "caution": "Some of these results are doubtful; see the notes after them.", "structure": {"cell": {"a": 4.299, "b": 11.765, "c": 11.184}, "sites": [["Ba", "4c", 0, 0.0956, 0.25], ["Bi", "8f", 0, 0.3629, 0.0569], ["O", "4c", 0, 0.3268, 0.25], ["O", "8f", 0, 0.1778, 0.5104], ["O", "8f", 0, 0.4522, 0.611]], "relaxed_in": "r²SCAN", "starting_structure": "a calculated one from the Alexandria database", "slab": {"atoms": 32, "thickness_A": 11.8, "surface_cell": {"a": 4.3, "b": 11.18, "gamma": 90.0}}}, "values": {"surface_energy_J_per_m2": 0.57, "work_function_eV": 4.66, "tensile_surface_stress_averaged_over_directions_N_per_m": 1.3, "outer_atoms_move_out_from_slab_middle_A": {"O": -0.29}}, "ground_state": {"method": "r²SCAN", "program": "dft", "energy_above_hull_meV_per_atom": 79, "magnetic_order": "none"}, "notes_on_the_results": {"notes": ["Relaxed in a learned potential, the crystal itself gains a little by distorting, which may have lowered this surface energy by up to 0.04 J/m².", "Another cut of this face gives 0.48 J/m².", "The remaining notes are on the crystal's structure and ground state.", "Learned potentials relaxed some other structures of this formula and put them higher, and DFT didn't calculate them, so one may still be lower.", "The ground state's bands, in r²SCAN, touch or overlap only slightly, and that functional can close a real gap."]}, "run_times": {"this_property": ["The learned potential PET-OMat, first guess at the structure, which DFT may not use (16 atoms): 8 s on 4 vCPUs (AMD EPYC).", "The learned potential PET-OMat, screening and relaxations of candidate slabs, 4 runs (at most 112 atoms): from 57 s (1 face) to 6.3 min (13 faces) on 16 vCPUs, summing to 11 min.", "r²SCAN relaxation in a fixed cell, 5 runs (cell with vacuum): from 33 s (32 atoms, 36 k-points, 5 steps) to 83 s (80 atoms, 16 k-points, 6 steps) on 16 vCPUs (AMD EPYC), summing to 4.4 min.", "r²SCAN single point, 8 runs: from 27 s (32 atoms, 65 k-points, cell with vacuum) to 75 s (16 atoms, 775 k-points) on 16 vCPUs (AMD EPYC), summing to 6.9 min.", "Together these used 5.9 vCPU-hours.", "These runs were for 5 cuts of its faces together."]}}